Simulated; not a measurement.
{"formula": "Ta2Pt9Cu", "space_group": "P4/mmm", "property": "Bader charges", "method": {"name": "r²SCAN, with Bader's analysis of the density", "program": "our DFT code", "known_error": "In our tests on over 100 crystals, our DFT code's and VASP's mean charges of an element differed by 0.01 e in the median, and by about 0.3 e at most, in perchlorates, where our DFT code's match a calculation with all the electrons."}, "notes": ["Sites are numbered by element in the order of the structure's list, and are given only where an element's atoms differ by 0.05 e or more.", "A Bader charge is not an oxidation state: in a salt it's usually smaller, and in an alloy it also counts how the atoms share the space.", "Our own script averages the atoms' charges, and gives any maximum of the density on a bond between two like atoms of a non-metal or metalloid to those atoms.", "Electrons between the atoms, as in an electride, count as an atom's unless the density has a maximum there.", "The values leave out spin–orbit coupling."], "values": {"mean_charges_e": {"Ta": 1.87, "Pt": -0.46, "Cu": 0.41}, "charges_of_unlike_sites_e": {"Pt1": -0.24, "Pt2": -0.56, "Pt3": -0.56, "Pt4": -0.42}, "mean_basin_volumes_Å3": {"Ta": 11.6, "Pt": 16.6, "Cu": 10.6}}, "structure": {"cell": {"a": 3.957, "c": 11.689}, "sites": [["Ta", "2g", 0, 0, 0.3222], ["Pt", "1c", 0.5, 0.5, 0], ["Pt", "2e", 0, 0.5, 0.5], ["Pt", "2h", 0.5, 0.5, 0.334], ["Pt", "4i", 0, 0.5, 0.1668], ["Cu", "1a", 0, 0, 0]], "relaxed_in": "r²SCAN", "starting_structure": "a calculated one from the Alexandria database"}, "ground_state": {"method": "r²SCAN", "program": "our DFT code", "energy_above_hull_meV_per_atom": 7, "magnetic_order": "none"}, "run_times": {"this_property": ["Our DFT code, r²SCAN single point with Bader charges (12 atoms, 486 k-points): 39 s on 4 vCPUs (AMD EPYC)."]}}